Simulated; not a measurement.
{"formula": "BaGaSn3", "space_group": "I4mm", "property": "Bader charges", "method": {"name": "r²SCAN, with Bader's analysis of the density", "program": "our DFT code", "known_error": "In our tests on over 100 crystals, our DFT code's and VASP's mean charges of an element differed by 0.01 e in the median, and by about 0.3 e at most, in perchlorates, where our DFT code's match a calculation with all the electrons."}, "notes": ["Sites are numbered by element in the order of the structure's list, and are given only where an element's atoms differ by 0.05 e or more.", "A Bader charge is not an oxidation state: in a salt it's usually smaller, and in an alloy it also counts how the atoms share the space.", "Our own script averages the atoms' charges, and gives any maximum of the density on a bond between two like atoms of a non-metal or metalloid to those atoms.", "Electrons between the atoms, as in an electride, count as an atom's unless the density has a maximum there.", "The values leave out spin–orbit coupling.", "The remaining notes are on the crystal's structure and ground state.", "r²SCAN puts grey tin, the reference for Sn, about 0.1 eV per atom too far below white tin, the metal (against the real difference in Mehl et al., arXiv:2010.07168). So a metal's formation energy can be about 0.1 eV too high for each Sn atom, as our fit to measured intermetallics also finds, with a wide scatter. That changes its energy above the hull only where elemental Sn is a competing phase."], "structure": {"cell": {"a": 5.343, "c": 10.378}, "sites": [["Ba", "2a", 0, 0, 0], ["Ga", "2a", 0, 0, 0.3514], ["Sn", "2a", 0, 0, 0.6162], ["Sn", "4b", 0, 0.5, 0.2518]], "relaxed_in": "r²SCAN", "starting_structure": "a calculated one from the Alexandria database"}, "values": {"mean_charges_e": {"Ba": 1.29, "Ga": -0.19, "Sn": -0.37}, "charges_of_unlike_sites_e": {"Sn1": -0.33, "Sn2": -0.39}, "mean_basin_volumes_Å3": {"Ba": 29.2, "Ga": 22.8, "Sn": 32.0}}, "ground_state": {"method": "r²SCAN", "program": "our DFT code", "energy_above_hull_meV_per_atom": 61, "magnetic_order": "none"}, "notes_on_the_results": {"notes": ["The remaining notes are on the crystal's structure and ground state.", "The crystal's relaxation began in space group Cm with 5 atoms in the primitive cell, and ended within 0.03 Å of the higher symmetry of space group I4mm."]}, "run_times": {"this_property": ["Our DFT code, r²SCAN single point with Bader charges (5 atoms, 600 k-points): 26 s on 4 vCPUs (AMD EPYC)."]}}